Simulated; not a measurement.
{"formula": "CuMn2(PO4)3", "space_group": "P-1", "property": "Bader charges", "method": {"name": "r²SCAN+U (U = 3 eV on Cu and 1.7 eV on Mn), with Bader's analysis of the density", "program": "our DFT code", "known_error": "In our tests on over 100 crystals, our DFT code's and VASP's mean charges of an element differed by 0.01 e in the median, and by about 0.3 e at most, in perchlorates, where our DFT code's match a calculation with all the electrons."}, "notes": ["Sites are numbered by element in the order of the structure's list, and are given only where an element's atoms differ by 0.05 e or more.", "A Bader charge is not an oxidation state: in a salt it's usually smaller, and in an alloy it also counts how the atoms share the space.", "Our own script averages the atoms' charges, and gives any maximum of the density on a bond between two like atoms of a non-metal or metalloid to those atoms.", "The remaining notes are on the crystal's structure and ground state.", "In our tests on ten oxides and oxychlorides of divalent Cu, the gap in r²SCAN with a U missed measured ones by 0.4 eV on average, and was from 1.0 too narrow to 0.4 too wide.", "r²SCAN+U can choose the wrong magnetic order, or give one to a crystal that really has none.", "Where Cu is beyond divalent, the gap and the moments can be false: r²SCAN with a U gave both to LaCuO₃, whose films are paramagnetic metals (Wang et al., arXiv:2504.07369, 2025)."], "caution": "The crystal's structure or ground state is in some doubt; see the notes after the results.", "values": {"mean_charges_e": {"Cu": 1.38, "Mn": 2.05, "P": 3.89, "O": -1.43}, "charges_of_unlike_sites_e": {"Cu1": 1.34, "Cu2": 1.41, "Mn1": 1.96, "Mn2": 2.14, "O1": -1.53, "O2": -1.47, "O3": -1.45, "O4": -1.37, "O5": -1.37, "O6": -1.39, "O7": -1.43, "O8": -1.44, "O9": -1.5, "O10": -1.39, "O11": -1.41, "O12": -1.4}, "mean_basin_volumes_Å3": {"Cu": 10.9, "Mn": 7.3, "P": 2.8, "O": 14.5}}, "structure": {"cell": {"a": 8.083, "b": 8.365, "c": 8.352, "alpha": 60.44, "beta": 87.54, "gamma": 61.2}, "sites": [["Cu", "1a", 0, 0, 0], ["Cu", "1f", 0.5, 0, 0.5], ["Mn", "2i", 0.0627, 0.2928, 0.3531], ["Mn", "2i", 0.4302, 0.7167, 0.139], ["P", "2i", 0.2434, 0.199, 0.0471], ["P", "2i", 0.273, 0.4698, 0.4751], ["P", "2i", 0.2591, 0.7715, 0.7619], ["O", "2i", 0.0717, 0.3968, 0.8855], ["O", "2i", 0.092, 0.6339, 0.4924], ["O", "2i", 0.0539, 0.8372, 0.689], ["O", "2i", 0.2235, 0.0008, 0.0911], ["O", "2i", 0.2363, 0.8295, 0.9189], ["O", "2i", 0.2877, 0.5984, 0.2709], ["O", "2i", 0.257, 0.1932, 0.2338], ["O", "2i", 0.2623, 0.2853, 0.486], ["O", "2i", 0.331, 0.8957, 0.6067], ["O", "2i", 0.4443, 0.1534, 0.013], ["O", "2i", 0.454, 0.3514, 0.6323], ["O", "2i", 0.3943, 0.5255, 0.862]], "relaxed_in": "r²SCAN+U (U = 3 eV on Cu and 1.7 eV on Mn)", "starting_structure": "a calculated one from the Materials Project"}, "ground_state": {"method": "r²SCAN+U", "program": "our DFT code", "energy_above_hull_meV_per_atom": 50, "magnetic_order": "antiferromagnetic", "kind_of_order_is_decided_in_this_method": false}, "notes_on_the_results": {"notes": ["The remaining notes are on the crystal's structure and ground state.", "The crystal's relaxation moved far from the starting structure.", "The magnetic order is undecided, since the lowest states are too close to rank with confidence."]}, "run_times": {"this_property": ["Our DFT code, r²SCAN+U single point with Bader charges (72 atoms, 72 k-points, spin-polarised): 15 min on 16 vCPUs (Intel Xeon)."]}}